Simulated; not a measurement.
{"formula": "Fe2Pd5Zn", "space_group": "Pbam", "property": "orbital make-up of the electronic states", "method": {"name": "r²SCAN, with Löwdin's projections of the states", "program": "our DFT code", "known_error": "In our tests on 61 crystals, our DFT code and VASP agreed within 0.05 eV on a centre and 1 point on a share nine times in ten, but another choice of orbitals often changes a share by 10 to 60% of itself, and typically moves a centre by 0.1 eV, or by 0.3 for an early metal's d and 0.7 for a metal's p."}, "notes": ["Our DFT code projects the states on free atoms' orbitals, made orthogonal by Löwdin's method, and our own script averages over energy, so counts and shares are approximate.", "A shell's centre is the mean energy of the middle 80% of its filled states, over all its element's atoms, and its marks are the means around their 10% and 90% points. Its count includes its share of the bonds, so a formally empty shell has one too.", "In our tests against measurement (in arXiv:1505.05245 and arXiv:2007.11150), r²SCAN put the d states of Zn and Cd 1.6 to 3.2 eV too high.", "Energies are from the Fermi level, and states are counted down to −12 eV, or −17 for Zn 3d. A shell may have gaps between its marks, so its centre is a mean and needn't be a level. Weight in a distant band can pull a mark far out, and the centre too.", "Densities of states are of both spins, and are converged to about 5%, except beside narrow peaks and in dips. Those at the Fermi level are averaged over about 0.1 eV, so beside a steep edge they take in its tail.", "The rest of the states lies in shells that aren't named, such as most elements' outer s, or in no orbital, as between the atoms. Most metals' empty p shells aren't projected on, so their neighbours' counts and shares take in part of that weight.", "The remaining notes are on the crystal's structure and ground state.", "r²SCAN puts the magnetic metals Cr, Fe and Co too low in energy beside many of their compounds, so one that has been made can seem unstable, most of all where that element is among its competing phases.", "r²SCAN can give a metal moments that are too large, or that the real one lacks, and can choose the wrong order."], "structure": {"cell": {"a": 5.356, "b": 10.551, "c": 4.011}, "sites": [["Fe", "4g", 0.1915, 0.1355, 0], ["Pd", "2b", 0, 0, 0.5], ["Pd", "4g", 0.198, 0.3877, 0], ["Pd", "4h", 0.0699, 0.7414, 0.5], ["Zn", "2d", 0, 0.5, 0.5]], "relaxed_in": "r²SCAN", "starting_structure": "a calculated one from the Alexandria database"}, "values": {"filled_shells": {"Fe 3d": {"electrons_per_atom": 6.4, "centre_eV": -3.9, "lower_mark_eV": -5.5, "upper_mark_eV": -1.1}, "Pd 4d": {"electrons_per_atom": 9.4, "centre_eV": -3.15, "lower_mark_eV": -5.2, "upper_mark_eV": -1.3}, "Zn 3d": {"electrons_per_atom": 10.0, "centre_eV": -7.26, "lower_mark_eV": -7.4, "upper_mark_eV": -6.3}}, "states_at_the_fermi_level_per_eV_per_atom": 0.39, "mean_states_per_eV_per_atom_in_ranges_from_the_fermi_level": {"−1.5 to 0 eV": 0.74, "−0.3 to 0 eV": 0.43, "0 to 0.3 eV": 0.29, "0 to 1.5 eV": 0.78}, "shares_at_the_fermi_level_percent": {"Fe 3d": 54, "Pd 4d": 24, "the rest": 22}, "states_at_the_fermi_level_per_eV_per_atom_of_its_element": {"Fe 3d": 0.85, "Pd 4d": 0.15, "Zn 3d": 0.004}}, "ground_state": {"method": "r²SCAN", "program": "our DFT code", "energy_above_hull_meV_per_atom": 3, "magnetic_order": "antiferromagnetic"}, "notes_on_the_results": {"notes": ["Within 1.5 eV of the Fermi level the density of states, per eV and atom and averaged over about 0.1 eV, is highest (1.38) at +0.80 eV. It stays above half of that from +0.38 to +1.03 eV. Within 1.5 eV of the Fermi level it is lowest (0.27) at +0.15 eV."]}, "run_times": {"this_property": ["Our DFT code, r²SCAN single point with density of states (32 atoms, 140 k-points, 672-point k-mesh for the density of states, spin-polarised): 18 min on 16 vCPUs (Intel Xeon)."]}}